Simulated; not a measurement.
{"series": "MoO(N(CH3)2)*, on the clean faces of conductors", "what_changes": "the face", "about": "These values are gathered from the members' own records, and the series may have further members that aren't given here. A pair of members is compared in the methods that have both. The methods disagree on it if two put it in opposite orders, each by more than any stated margin, and it's otherwise too close to tell if one is within that margin. Signs are counted likewise. A percentage is null where the mean size is within the margin. Agreement between methods doesn't show that they're right.", "quantities": [{"quantity": "the energy of Mo(solid) + 2 CH4(g) + NH3(g) + H2O(g) → MoO(N(CH3)2)* + 3.5 H2(g), in eV", "methods_and_checks": ["Plane-wave PAW DFT. rev-vdW-DF2 made the structures and vibrations, from starts that learned potentials proposed, and r²SCAN+rVV10, optB88-vdW and RPBE are single points on those structures. optB88-vdW is close kin to rev-vdW-DF2, so their agreement shows little, and RPBE has no dispersion, so it binds large fragments too weakly. A star marks what is adsorbed. Each fragment is alone in its cell on a clean face, where a film that grows is crowded and rough. Energies are electronic, with no zero-point energy unless they say so. Against 9 binding energies of H, O and small molecules on Ru, Rh and Ir, derived from measurements, the mean absolute error was 0.33 eV (29% of the mean size) in rev-vdW-DF2, 0.49 (43%) in r²SCAN+rVV10, 0.33 (29%) in optB88-vdW and 0.29 (25%) in RPBE. In rev-vdW-DF2, all of them were too strong. RPBE's error is mostly that of NH₃ and two alkanes, which it binds too weakly or not at all. In rev-vdW-DF2, 7 differences between them of over 0.2 eV (0.61 on average) were 25% off, and 100% had the right sign. So rev-vdW-DF2 missed our pass mark (0.2 eV and 25%, with differences under 50% off and 85% right in sign). Trends between faces are barely tested. No measured case had a halogen, a precursor or a large ligand, or was on Mo or a compound. In all 26 whole reactions that were checked against tabulated enthalpies (of metal halides, carbonyls and RuO₄), all four methods put the way from the gaseous precursor to the film too far uphill, by a mean 1.6 to 1.9 eV a molecule (47% to 57% of the mean size). Their spread doesn't show this error, and how it's shared among the steps is unknown."], "members": [{"member": "Mo(110)", "rev-vdW-DF2": -0.09, "r²SCAN+rVV10": 0.01, "optB88-vdW": -0.31, "RPBE": 1.49}, {"member": "Mo(111)", "rev-vdW-DF2": -1.1, "r²SCAN+rVV10": -1.08, "optB88-vdW": -1.26, "RPBE": 0.33}, {"member": "Mo(321)", "rev-vdW-DF2": -0.99, "r²SCAN+rVV10": -0.94, "optB88-vdW": -1.14, "RPBE": 0.65}], "agreement": {"margin": 0.05, "all methods but RPBE": {"on_each_member's_sign": {"agree": 2, "disagree": 0, "too_close_to_tell": 1}, "on_each_pair's_order": {"agree": 3, "disagree": 0}}, "all methods": {"on_each_member's_sign": {"agree": 0, "disagree": 3}, "on_each_pair's_order": {"agree": 3, "disagree": 0}}, "r²SCAN+rVV10 against rev-vdW-DF2": {"on_each_member's_sign": {"agree": 2, "disagree": 0, "too_close_to_tell": 1}, "on_each_pair's_order": {"agree": 3, "disagree": 0}, "mean_difference": 0.0567, "mean_absolute_difference_as_percent_of_the_mean_size": 7.8, "mean_absolute_difference_in_changes_between_members_as_percent_of_their_mean_size": 7.9}, "optB88-vdW against rev-vdW-DF2": {"on_each_member's_sign": {"agree": 3, "disagree": 0}, "on_each_pair's_order": {"agree": 3, "disagree": 0}, "mean_difference": -0.177, "mean_absolute_difference_as_percent_of_the_mean_size": 24.3, "mean_absolute_difference_in_changes_between_members_as_percent_of_their_mean_size": 6.9}, "RPBE against rev-vdW-DF2": {"on_each_member's_sign": {"agree": 0, "disagree": 3}, "on_each_pair's_order": {"agree": 3, "disagree": 0}, "mean_difference": 1.55, "mean_absolute_difference_as_percent_of_the_mean_size": 213.3, "mean_absolute_difference_in_changes_between_members_as_percent_of_their_mean_size": 20.8}}}]}